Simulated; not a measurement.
{"formula": "Lu2WO6", "space_group": "P2/c", "property": "point defect", "of": {"defect": "C on O's site", "site": ["O", "4g", 0.3476, 0.0332, 0.0696]}, "method": {"name": "r²SCAN supercell at one k-point, searched from several starting structures in PBEsol, corrected for its size, and set against HSE06's band edges", "program": "VASP 6.6.1, with our DFT code for the band edges and the permittivity, and pydefect 0.10.1 for the correction", "known_error": "Twenty-four acceptors' levels were 0.26 eV from measured ones on average, and mostly too deep; formation energies were 0.5 eV off for Schottky and Frenkel pairs, nearly all in halides, and a like calculation of neutral oxygen vacancies was 0.8 eV off."}, "notes": ["The band edges are HSE06's, by our DFT code, 4.7 eV apart. Aligned by the mean electrostatic potential, HSE06's valence-band top lies 0.84 eV below r²SCAN's, and its conduction-band bottom 0.44 eV above r²SCAN's, whose gap is 3.43 eV with the supercell's settings. These values leave out spin–orbit coupling, which narrows the ground state's gap by 0.16 eV. Unless it is said below, a deep level stays put while those edges move, so its depth changes by that edge's shift.", "The remaining notes are on the crystal's structure and ground state.", "In a wide-gap oxide of Ti, V, Nb, Ta, Mo or W, the gap in r²SCAN is typically 0 to 15% below the measured edge of absorption, by our tests.", "With spin–orbit coupling a gap in r²SCAN is usually too narrow, so it needn't be nearer the real one than the gap without."], "caution": "Some of these results are doubtful; see the notes after them.", "values": {"stable_charges": null, "transition_levels": null, "formation_energy_with_fermi_level_at_valence_band_top_eV": null, "formation_energy_with_fermi_level_in_mid_gap_eV": null}, "structure": {"cell": {"a": 7.536, "b": 5.258, "c": 11.195, "beta": 104.74}, "sites": [["Lu", "2e", 0, 0.1833, 0.25], ["Lu", "2f", 0.5, 0.2395, 0.25], ["Lu", "4g", 0.2963, 0.3167, 0.9213], ["W", "4g", 0.2213, 0.2438, 0.6132], ["O", "4g", 0.012, 0.142, 0.8863], ["O", "4g", 0.1326, 0.3466, 0.4499], ["O", "4g", 0.2105, 0.4827, 0.2291], ["O", "4g", 0.2894, 0.036, 0.7744], ["O", "4g", 0.3476, 0.0332, 0.0696], ["O", "4g", 0.4396, 0.4588, 0.604]], "relaxed_in": "r²SCAN", "starting_structure": "a measured one from the Crystallography Open Database"}, "ground_state": {"method": "r²SCAN", "program": "our DFT code", "energy_above_hull_meV_per_atom": 0, "magnetic_order": "none"}, "notes_on_the_results": {"notes": ["Charges from +4 to −2 were calculated, in a supercell of 72 atoms whose images lie 9.2 Å apart. There, at one mean-value k-point, away from Γ, VASP relaxed 24 defect structures with PBEsol, and then, with r²SCAN, the best at each charge that the defect held. A relaxation stops, often at its first step in the second functional, once it is predicted to gain under 4 meV more in the first or 8 meV in the second, and that gain is counted. One that runs out of steps may have up to 50 meV left. The size correction (after Kumagai and Oba) uses a static permittivity of 16 to 29 by axis. Of three sites it is on the one that is lowest at a charge of −2, by 0.14 and 0.22 eV in PBEsol. Its other charges were started only there, and on another site its levels may differ. Of the six sites that O has, only three were calculated.", "The defect's levels aren't settled, since r²SCAN puts Lu's 4f levels so high that they make much of the valence-band top, and would take a hole that belongs elsewhere.", "What follows is what came out all the same, and none of it is settled. As the Fermi level rises through the gap, the defect's charge goes from +4 to +3, then +2, then +1, then 0, then −2. (+4/+3) lies 2.59 eV above the valence-band top and 2.12 eV below the conduction-band bottom. (+3/+2) lies 2.67 eV above the valence-band top and 2.04 eV below the conduction-band bottom. (+2/+1) lies 2.86 eV above the valence-band top and 1.85 eV below the conduction-band bottom. (+1/0) lies 2.93 eV above the valence-band top and 1.78 eV below the conduction-band bottom. (0/−2) lies 3.35 eV above the valence-band top and 1.37 eV below the conduction-band bottom. It takes more than one electron at once (negative U), and there the charge −1 lies 0.10 eV higher.", "At a charge of −2, it has 1 W at 1.81 Å and 2 Lu at 2.25 to 2.33 Å, where O had 1 W at 1.87 Å and 2 Lu at 2.19 to 2.32 Å, and lies 0.3 Å off the site. At a charge of 0, it has 1 O at 1.54 Å, 1 W at 1.86 Å and 1 Lu at 2.32 Å, where O had 1 W at 1.87 Å and 2 Lu at 2.19 to 2.32 Å (of which 1 Lu is now 2.54 Å away), and lies 0.7 Å off the site. At a charge of +1, with one unpaired electron and 41% of the atoms' spin on one C, it has 1 O at 1.35 Å, 1 W at 1.99 Å and 1 Lu at 2.49 Å, where O had 1 W at 1.87 Å and 2 Lu at 2.19 to 2.32 Å (of which 1 Lu is now 2.45 Å away), and lies 0.4 Å off the site, and one O atom has moved 1.2 Å towards the defect's site. At a charge of +2, it has 1 O at 1.28 Å, 1 W at 2.05 Å and 1 Lu at 2.51 Å, where O had 1 W at 1.87 Å and 2 Lu at 2.19 to 2.32 Å (of which 1 Lu is now 2.51 Å away), and lies 0.4 Å off the site, and one O atom has moved 1.3 Å towards the defect's site. At a charge of +3, with one unpaired electron and 55% of the atoms' spin on one W, it has 2 O at 1.32 Å and 1 W at 2.01 Å, where O had 1 W at 1.87 Å and 2 Lu at 2.19 to 2.32 Å (of which 2 Lu are now 2.93 to 3.69 Å away), and lies 1.5 Å off the site, and one O atom has moved 1.1 Å towards the defect's site.", "Formation energy, not settled: 3.00 eV with the Fermi level in mid-gap (−6.43 eV at the valence-band top and 1.90 eV at the conduction-band bottom), under the conditions of growth that favour the defect most, with chemical potentials, counted from the elements at 0 K, of 0.00 eV for C and −3.27 eV for O, in equilibrium with elemental C, solid Lu₆WO₁₂ from the Materials Project and solid WC from the Materials Project. Where the energy is below zero, the defect would form until it had moved the Fermi level.", "At a charge of +3 the defect can capture a hole from the valence-band top, which frees 2.59 eV. Its luminescence isn't settled, since its levels aren't, so these numbers are only for information. The atoms then move, by 2.6 amu^½ Å in mass-weighted distance, and give 0.96 eV to phonons, so the emission peaks at 1.63 eV. Of that relaxation, 0.26 eV is the correction for the cell's size, mostly for the ions' polarisation beyond it. The motion and its forces are only those within the cell. By the forces that set off that motion, the phonons' mean energy is 95 meV, and so the Huang–Rhys factor is 10. That makes the band 0.71 eV wide at half its height in the cold, and 0.73 eV at 300 K. The two states' parabolas cross 0.69 eV up, which is the classical barrier to capture without light. Any error in HSE06's gap passes into these energies.", "No charge more positive than +4 was calculated, though it may reach one, so a level may be missing, and the formation energy too high. Only the nearest neighbours are listed, so longer bonds may be left out.", "The remaining notes are on the crystal's structure and ground state.", "Learned potentials relaxed some other structures of this formula and put them higher, and DFT didn't calculate them, so one may still be lower.", "The ground state's band edges weren't searched for again with spin–orbit coupling, so its gap with that may be too wide."]}, "run_times": {"this_property": ["Our DFT code, r²SCAN single point (36 atoms, 24 k-points): 49 s on 4 vCPUs (Intel Xeon Platinum 8488C).", "Our DFT code, HSE06 single point with band energies (36 atoms, 12 k-points, bands at 3 k-points): 3.9 min on 16 vCPUs (AMD EPYC).", "Our DFT code, r²SCAN single point with band energies (36 atoms, 50 k-points, bands at 4 k-points): 32 s on 4 vCPUs (Intel Xeon 6975P-C).", "Our DFT code, r²SCAN DFPT Γ-point phonons, permittivity and Born charges with their ground state (36 atoms, 24 k-points, further k-points of its own for the field's response): 1.8 min on 16 vCPUs (AMD EPYC).", "pydefect, finite-size charge corrections, 28 runs: 2 to 4 s each on 4 vCPUs, summing to 77 s.", "Its runs, timed or not, include those on the perfect crystal, and any on an element, but not those behind its hull of competing phases."]}}